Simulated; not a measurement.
{"formula": "BaHo2CuO5", "space_group": "Pnma", "property": "relaxed structure and ground state", "method": {"name": "r²SCAN0", "program": "our DFT code", "in_general": "The crystal is relaxed with density functional theory in our DFT code, a plane-wave PAW code, using r²SCAN0, a hybrid of r²SCAN with a quarter of exact exchange, with spin. DFT starts from a learned potential's guess (PET-MAD or PET-OMat) where that lies near the starting structure, and from the starting structure too where the guess goes far. A few collinear magnetic orders are tried wherever a moment survives, and the relaxation keeps the starting symmetry unless such an order lowers it. All this is at 0 K, for perfectly ordered crystals, without zero-point energy, spin–orbit coupling, a Hubbard U or long-range dispersion forces. Here r²SCAN relaxes each crystal first and searches its magnetic orders. r²SCAN0 then relaxes it again on a coarser k-mesh, and its energy is corrected to the usual mesh by the change that r²SCAN shows between the two. In HSE06, where we tested it, that leaves an error of about 2 meV per atom in an insulator, and up to 20 in a metal. Where both functionals give a crystal no moments and a gap of over 0.15 eV, and r²SCAN shows that the coarser mesh displaces its structure, that is corrected in the same way.", "caveats": ["Holding 4f in the core can leave false steps in formation energy against La and Lu, which keep it in the valence. We haven't measured them in r²SCAN0. A frozen 4f shell overstates the lanthanides' contraction. In our r²SCAN tests against measured cells, insulators' volumes were typically 2% too large with Pr or Nd and 1 to 2% too small with Dy to Tm, against 0.5% too large with Y, La or Lu.", "Our PAW files hold the 4f electrons of Ho in the core, as those of a trivalent ion, so its 4f moments and levels are left out unless a method treats that shell by name."]}, "notes": ["Ho is calculated as trivalent, with its 4f electrons held in the core, so their moment and levels are left out. Its PAW file is pslibrary's, regenerated by Quantum ESPRESSO 7.5's atomic code with an added f projector that was set by agreement with VASP.", "Holding 4f in the core can leave false steps in formation energy against La and Lu, which keep it in the valence. We haven't measured them in r²SCAN0. A frozen 4f shell overstates the lanthanides' contraction. In our r²SCAN tests against measured cells, insulators' volumes were typically 2% too large with Pr or Nd and 1 to 2% too small with Dy to Tm, against 0.5% too large with Y, La or Lu."], "values": {"volume_Å3_per_atom": 13.28, "density_g_per_cm3": 8.49, "formation_energy_eV_per_atom": -3.1, "band_gap_eV": 5.27, "least_direct_gap_eV": 5.27, "magnetic_order_without_4f_moments": "antiferromagnetic", "net_spin_moment_without_4f_moments_μB_per_formula_unit": 0.0, "largest_atomic_spin_moment_without_4f_moments_μB": 0.75}, "structure": {"cell": {"a": 12.057, "b": 5.611, "c": 7.067}, "sites": [["Ba", "4c", 0.0958, 0.25, 0.0695], ["Ho", "4c", 0.2116, 0.25, 0.6165], ["Ho", "4c", 0.4261, 0.25, 0.8966], ["Cu", "4c", 0.3401, 0.25, 0.2866], ["O", "4c", 0.3992, 0.25, 0.5814], ["O", "8d", 0.0679, 0.5067, 0.6643], ["O", "8d", 0.2278, 0.0043, 0.3566]], "relaxed_in": "r²SCAN0", "starting_structure": "a measured one from the Crystallography Open Database", "before_relaxation": {"space_group": "Pnma", "cell": {"a": 12.182, "b": 5.663, "c": 7.134}, "sites": [["Ba", "4c", 0.0952, 0.25, 0.0696], ["Ho", "4c", 0.2116, 0.25, 0.6162], ["Ho", "4c", 0.426, 0.25, 0.8957], ["Cu", "4c", 0.3405, 0.25, 0.287], ["O", "4c", 0.3996, 0.25, 0.5806], ["O", "8d", 0.0672, 0.5073, 0.666], ["O", "8d", 0.2278, 0.004, 0.3562]]}}, "measured": ["Measured at an unlisted temperature: a = 12.182 Å, b = 5.663 Å and c = 7.134 Å (Salinas-Sanchez et al., Journal of Solid State Chemistry, 1992; COD 1006052). The relaxed volume is 2.9% smaller. In the measured cell, the relaxed fractional coordinates put every atom within 0.02 Å of its measured place."], "notes_on_the_results": {"notes": ["Relaxed BaHo₂CuO₅: space group Pnma, 36 atoms in the primitive cell, 13.28 Å³ per atom, 8.49 g/cm³", "Neighbours: Ba has 11 O at 2.60 to 3.22 Å. Ho1 has 7 O at 2.27 to 2.33 Å. Ho2 has 7 O at 2.25 to 2.36 Å and 1 Cu at 2.94 Å. Cu has 5 O (2 at 1.96, 2 at 1.99 and 1 at 2.20 Å) and 2 Ho at 2.80 and 2.94 Å [CuO₅ square pyramid]. O1 has 1 Cu at 2.20 Å, 2 Ho at 2.25 and 2.27 Å and 3 Ba (1 at 2.60 and 2 at 2.81 Å). O2 and O3 have 1 Cu at 1.96 to 1.99 Å, 3 Ho at 2.28 to 2.36 Å and 2 Ba at 2.92 to 3.22 Å. The shortest Ba–Cu distance is 3.25 Å, Ho–Ho 3.26 Å, Ba–Ho 3.49 Å and Ba–Ba 3.76 Å.", "Formation energy: −3.100 eV per atom, from bcc Ba (space group Im-3m), hcp Ho (space group P6_3/mmc, with weak ferromagnetic 5d moments in r²SCAN0), fcc Cu (space group Fm-3m) and O₂ molecules.", "Magnetism: antiferromagnetic, with no net moment. Spins are opposed in half of the Cu–Cu pairs at 5.01 Å and in all at 5.61 Å. The spins form alternating (011) layers, 4.4 Å apart. The moments within atomic spheres, whose radii are about 0.4 of each atom's shortest bond and so grow with it, are Cu ±0.75, O2 ±0.07, O3 ±0.07 μB. Ho's 4f moment is left out, since its 4f electrons are held in the core. r²SCAN searched the magnetic orders from 14 collinear starts, and its best with opposed spins was then relaxed in r²SCAN0, as were parallel spins. In r²SCAN0 it lies 5.1 meV per Cu below them. The hybrid's coarser k-mesh shifts r²SCAN's own difference between the two by 9 meV per Cu, and may shift the hybrid's by much of that. So that difference isn't given as the energy between orders. In r²SCAN itself, the best order with opposed spins lies 10.5 meV per Cu below parallel spins.", "r²SCAN had relaxed the crystal to 13.46 Å³ per atom.", "Band gap (r²SCAN0): 5.27 eV, direct. That is in the zone of the magnetic cell, which is twice as large as the crystal's primitive cell and folds its bands. On this structure r²SCAN's gap is 1.60 eV, and direct."]}, "run_times": {"this_calculation": ["The learned potential PET-OMat, first guess at the structure, which DFT may not use (36 atoms): 11 s on 4 vCPUs (AMD EPYC).", "Our DFT code, r²SCAN single point, 25 runs (spin-polarised): from 10 s (36 atoms, 24 k-points) to 65 s (72 atoms, 48 k-points) on 16 vCPUs, summing to 12 min.", "Our DFT code, r²SCAN single point, 2 runs (36 atoms): 13 s (6 k-points, spin-polarised) and 15 s (24 k-points, light settings) on 4 vCPUs.", "Our DFT code, r²SCAN relaxation (36 atoms, 40 k-points, spin-polarised, 5 steps): 33 s on 16 vCPUs (AMD EPYC).", "Our DFT code, r²SCAN0 single point, 2 runs (72 atoms, 3 k-points, spin-polarised): 7.2 to 8.4 min each on 32 vCPUs (AMD EPYC).", "Our DFT code, r²SCAN0 single point, 2 runs (36 atoms, 6 k-points, spin-polarised): 3.2 to 4.6 min each on 16 vCPUs.", "Our DFT code, PBEsol+U single point, 2 runs (72 atoms, 4 k-points, spin-polarised): 54 s to 1.9 min each on 16 vCPUs (Intel Xeon).", "Our DFT code, PBEsol+U single point, 2 runs (36 atoms, 6 k-points, spin-polarised): 24 to 31 s each on 4 vCPUs (Intel Xeon).", "Our DFT code, PBEsol+U search for the lowest filling of the orbitals, 2 runs (spin-polarised, light settings): 20 s (36 atoms, 6 k-points) and 56 s (72 atoms, 4 k-points) on 4 vCPUs (Intel Xeon).", "Our DFT code, r²SCAN0 relaxation (72 atoms, 3 k-points, spin-polarised, 8 steps): 39 min on 32 vCPUs (AMD EPYC).", "Our DFT code, r²SCAN0 relaxation (36 atoms, 6 k-points, spin-polarised, 6 steps): 17 min on 16 vCPUs (Intel Xeon).", "Our DFT code, r²SCAN single point with band energies, 3 runs (72 atoms, 48 k-points, spin-polarised): from 87 s (bands at 24 k-points) to 3.0 min (bands at 21 k-points) on 16 vCPUs, summing to 6.9 min.", "Our DFT code, r²SCAN0 single point with band energies (72 atoms, 4 k-points, bands at 3 k-points, spin-polarised): 19 min on 32 vCPUs (Intel Xeon).", "Together these used 52 vCPU-hours."]}}